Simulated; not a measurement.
{"formula": "Fr2NaPuCl6", "space_group": "Fm-3m", "property": "refractive index and optical absorption", "method": {"name": "r²SCAN+rVV10 by independent particles, moved to HSE06's gap, without excitons, local fields, phonons or spin–orbit coupling", "program": "dft", "known_error": "We have no test on magnets, and in our tests on 54 other crystals with direct gaps over 1.2 eV, it missed the refractive index measured below the gap by 3% on average."}, "notes": ["Spin–orbit coupling, which is left out, splits a partly filled f shell, and may change the gap and this spectrum markedly.", "The onsets share the error of HSE06's gap. We have no test on such magnets, and in our tests on four magnetic dioxides of actinides HSE06 missed the measured gap by 0.3 eV on average.", "The remaining notes are on the crystal's structure and ground state.", "Nearly all the compounds of Fr from which the hull is built are copies of like elements' compounds, so a missing competing phase is likelier than usual.", "A partly filled 5f shell has several states in r²SCAN, and a calculation can end in one that is up to 0.1 eV per atom above the lowest, with another gap and another ranking of the magnetic orders.", "r²SCAN puts the filled 5f levels of plutonium too high and the empty ones too low, so the real gap may be much wider than r²SCAN's, as it was by 1.5 to 2 eV in our tests of three dioxides. Spin–orbit coupling, which is left out, splits the 5f bands of plutonium, and may change the band gap markedly.", "r²SCAN+rVV10 can choose the wrong magnetic order, or give one to a crystal that really has none."], "caution": "Some of these results are doubtful; see the notes after them.", "structure": {"cell": {"a": 10.828}, "sites": [["Fr", "8c", 0.25, 0.25, 0.25], ["Na", "4a", 0, 0, 0], ["Pu", "4b", 0.5, 0.5, 0.5], ["Cl", "24e", 0.2506, 0, 0]], "relaxed_in": "r²SCAN+rVV10", "starting_structure": "a guess, made by putting other elements into another crystal's structure, with its cell estimated from like compounds, by learned potentials and a fit to DFT's volumes"}, "values": {"refractive_index_at_long_wavelengths": 1.65, "electronic_permittivity": 2.71, "refractive_index_at_589_nm": 1.66, "abbe_number": 57, "onset_of_direct_absorption_at_1_per_μm_eV": 4.03, "onset_above_band_gap_eV": 0.27, "onset_of_direct_absorption_at_10_per_μm_eV": 6.16, "direct_absorption_at_589_nm_per_μm": 0, "efficiency_of_an_ideal_solar_cell_0.5_μm_thick_by_direct_absorption_percent": 0.0}, "ground_state": {"method": "r²SCAN+rVV10", "program": "dft", "energy_above_hull_meV_per_atom": 0, "magnetic_order": "antiferromagnetic", "kind_of_order_is_decided_in_this_method": false}, "notes_on_the_results": {"notes": ["Every transition is moved up by 2.61 eV, which makes the least direct gap 3.77 eV, as in HSE06. That is also its band gap.", "The transition across r²SCAN+rVV10's least direct gap is forbidden or nearly so: its Kane energy 2|p|²/m is under 0.01 eV. No transition at that point up to 3.0 eV higher has a mean Kane energy of 1 eV.", "Some polarisation reaches 1 per μm at 4.02 eV, but from 4.10 to 5.93 eV none does, and only at 6.02 eV do they all. In between, the strongest absorption falls back to 0.00 per μm, at 4.85 eV.", "Up to 11 eV, the mean ε₂, smoothed by 0.1 eV, has peaks of 0.94 at 6.4 eV, 0.55 at 8.2 eV, 3.0 at 9.2 eV and 3.1 at 10.1 eV.", "The shift exceeds the gap that it corrects, so the strength of the absorption near the edge is uncertain. Where that absorption is strong, the index is uncertain too, even at long wavelengths. In a magnet one shift for all transitions is crude, and those within an ion's own shell, which colour many such crystals, are missing. Its magnetic order, with its orbitals, has less symmetry than the given structure, and so adds to any difference between polarisations. Domains, or warmth, would average that part out. With Pu, spin–orbit coupling could lower the edge by anything from almost nothing to about 1.2 eV, and no value from this spectrum is corrected for that. If p, d or f levels of Pu form a band edge, spin–orbit coupling mixes them, which can brighten a weak or forbidden transition, though not one that parity forbids, and can shrink the spread between polarisations. r²SCAN+rVV10 misplaces the f levels of Pu, so the transitions from or to them are unreliable.", "A weaker band lies below the main absorption, and the onset at 1 per μm may be either's.", "The remaining notes are on the crystal's structure and ground state.", "The ground state's moments on plutonium are the spins alone, without the orbital moments that spin–orbit coupling brings. The real moments on plutonium, and their order, may be quite different, or they may vanish.", "The magnetic order is undecided, since the states that were compared may fill their orbitals differently.", "In its magnetic order, a distortion strains the crystal by up to 0.2%, which is averaged out in the structure that is given."]}, "run_times": {"this_property": ["HSE06 single point with band energies, 2 runs (20 atoms, 8 k-points, bands at 1 k-point, spin-polarised): 3.4 to 5.2 min each on 32 vCPUs (Intel Xeon).", "PBEsol+U single point, 6 runs (20 atoms, 4 k-points, spin-polarised): 20 to 38 s each on 4 vCPUs (Intel Xeon), summing to 3.2 min.", "PBEsol+U search for the lowest filling of the orbitals (20 atoms, 4 k-points, spin-polarised, light settings): 4.6 min on 4 vCPUs (Intel Xeon).", "r²SCAN+rVV10 single point with independent-particle optics, 2 runs (20 atoms, 64 k-points, spin-polarised): 45 s (1 k-point for the optics, 57 empty bands) and 19 min (134 empty bands, k·p interpolation between the k-points) on 16 vCPUs (Intel Xeon).", "Together these used 10 vCPU-hours."]}}